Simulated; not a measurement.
{"formula": "Ba2Pd4Ge3Bi", "space_group": "P-4m2", "property": "plasma frequency and Fermi velocity", "method": {"name": "r²SCAN", "program": "The DFT code and BoltzTraP2 26.3.1", "known_error": "In our tests on 28 metals, its plasma frequencies missed the measured ones by 13% in the median and were mostly too high, most of all in the magnets Fe and FeSn, at 1.7 and 2.6 times the measured."}, "notes": ["BoltzTraP2 interpolated the bands from 234 irreducible k-points. The sums over the Fermi surface are at 300 K, without spin–orbit coupling. The plasma frequency is Drude's, unscreened. All electrons are taken to have one mean free path λ, which isn't calculated. Correlations that make electrons heavier are left out."], "values": {"plasma_frequency_eV": 3.92, "rms_fermi_velocity_1e5_m_per_s": 4.95, "resistivity_times_mean_free_path_1e-16_ohm_m2": 18.5, "lowest_plasma_frequency_eV": 2.49, "highest_plasma_frequency_eV": 4.46, "resistivity_times_mean_free_path_along_best_axis_1e-16_ohm_m2": 14.3, "resistivity_times_mean_free_path_along_worst_axis_1e-16_ohm_m2": 44.3}, "structure": {"cell": {"a": 4.651, "c": 10.345}, "sites": [["Ba", "2g", 0, 0.5, 0.2433], ["Pd", "1a", 0, 0, 0], ["Pd", "1b", 0.5, 0.5, 0], ["Pd", "2g", 0, 0.5, 0.6455], ["Ge", "1c", 0.5, 0.5, 0.5], ["Ge", "2g", 0, 0.5, 0.8937], ["Bi", "1d", 0, 0, 0.5]], "relaxed_in": "r²SCAN", "starting_structure": "a calculated one from the Alexandria database"}, "ground_state": {"method": "r²SCAN", "program": "dft", "energy_above_hull_meV_per_atom": 79, "magnetic_order": "none"}, "notes_on_the_results": {"notes": ["The plasma frequency is 4.46 eV in the ab plane and 2.49 along c, with a root mean square of 3.92. On their own k-mesh, these sums have 0.54 states per eV and atom at the Fermi level.", "The resistivity times λ is 14.3 × 10⁻¹⁶ Ω m² in the ab plane and 44.3 along c, with a harmonic mean of 18.5."]}, "run_times": {"this_property": ["r²SCAN single point with band energies (10 atoms, 196 k-points, bands at 42 k-points): 30 s on 4 vCPUs (AMD EPYC).", "r²SCAN single point with band energies, 4 runs (10 atoms, 196 k-points): from 17 s (bands at 105 k-points) to 68 s (bands at 320 k-points) on 16 vCPUs (AMD EPYC), summing to 2.5 min.", "BoltzTraP2, band interpolation and Boltzmann transport, 3 runs (10 atoms): from 4 s (6 bands, 42 irreducible k-points) to 4 s (7 bands, 234 irreducible k-points) on 4 vCPUs (AMD EPYC), summing to 12 s.", "Together these used 43 vCPU-minutes."]}}